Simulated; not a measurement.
{"formula": "AcNpHfO6", "space_group": "P-31c", "property": "orbital make-up of the electronic states", "method": {"name": "r²SCAN+U (U = 1 eV on Np), with Löwdin's projections of the states", "program": "dft", "known_error": "We haven't tested it with a U on an f shell, and without a U another choice of orbitals often changes a share by 10 to 60% of itself, and typically moves a centre by 0.1 eV, or by 0.3 for an early metal's d and 0.7 for a metal's p."}, "notes": ["The DFT code projects the states on free atoms' orbitals, made orthogonal by Löwdin's method, and our own script averages over energy, so counts and shares are approximate.", "A shell's centre is the mean energy of the middle 80% of its filled states, over all its element's atoms, and its marks are the means around their 10% and 90% points. Its count includes its share of the bonds, so a formally empty shell has one too.", "What a shell has below the lowest energy that is counted, as in the 2s bands of N, O and F, is left out, so its count can be short.", "Energies are from the valence-band top, and states are counted down to −12 eV. A shell may have gaps between its marks, so its centre is a mean and needn't be a level. Weight in a distant band can pull a mark far out, and the centre too.", "The U lowers the filled states of the shell that it acts on and raises the empty ones, so these figures depend on its size.", "In reality the 5f states of Np are much changed by spin–orbit coupling and by correlation, which are left out, so their figures are only a rough guide.", "The shares of the highest filled and the lowest empty state are means over any states that are degenerate with them. Those within 0.3 eV can differ, since a flatter band nearby can outweigh that state.", "The rest of the states lies in shells that aren't named, such as most elements' outer s, or in no orbital, as between the atoms. Most metals' empty p shells aren't projected on, so their neighbours' counts and shares take in part of that weight.", "The d shells of Ac and Np are wide enough to take in part of the neighbours' states, so their weight in the filled states can be too high.", "The f shell of Ac is empty in the free atom, so its count is mixed in from other states, and its weight in the filled states depends much on the projection.", "These states are calculated without spin–orbit coupling, which would split Hf 5d.", "The remaining notes are on the crystal's structure and ground state.", "The ground state's moments on neptunium are the spins alone, without the orbital moments that spin–orbit coupling brings. The real moments on neptunium, and their order, may be quite different, or they may vanish.", "With spin–orbit coupling a gap in r²SCAN+U is usually too narrow, so it needn't be nearer the real one than the gap without.", "r²SCAN+U can choose the wrong magnetic order, or give one to a crystal that really has none."], "caution": "The crystal's structure or ground state is in some doubt; see the notes after the results.", "structure": {"cell": {"a": 5.656, "c": 10.466}, "sites": [["Ac", "2b", 0, 0, 0], ["Np", "2c", "1/3", "2/3", 0.25], ["Hf", "2d", "2/3", "1/3", 0.25], ["O", "12i", 0.007, 0.3715, 0.6427]], "relaxed_in": "r²SCAN+U (U = 1 eV on Np)", "starting_structure": "a calculated one from the Alexandria database"}, "values": {"filled_shells": {"Ac 6d": {"electrons_per_atom": 0.9, "centre_eV": -3.64, "lower_mark_eV": -4.7, "upper_mark_eV": -2.1}, "Ac 5f": {"electrons_per_atom": 0.4, "centre_eV": -2.94, "lower_mark_eV": -4.4, "upper_mark_eV": -1.8}, "Np 6d": {"electrons_per_atom": 1.5, "centre_eV": -4.14, "lower_mark_eV": -4.9, "upper_mark_eV": -2.8}, "Np 5f": {"electrons_per_atom": 3.6, "centre_eV": -1.66, "lower_mark_eV": -3.6, "upper_mark_eV": -0.1}, "Hf 5d": {"electrons_per_atom": 1.7, "centre_eV": -3.95, "lower_mark_eV": -4.7, "upper_mark_eV": -2.6}, "O 2p": {"electrons_per_atom": 4.7, "centre_eV": -3.11, "lower_mark_eV": -4.6, "upper_mark_eV": -1.8}}, "shares_within_0.3_eV_of_the_valence_band_top_percent": {"Np 5f": 76, "O 2p": 20, "Hf 5d": 1, "Ac 6d": 1, "Ac 5f": 1, "the rest": 2}, "shares_within_0.3_eV_of_the_conduction_band_bottom_percent": {"Np 5f": 80, "O 2p": 13, "Hf 5d": 3, "Ac 6d": 1, "the rest": 2}, "shares_of_the_highest_filled_state_percent": {"Np 5f": 74, "O 2p": 22, "Hf 5d": 1, "Ac 5f": 1, "the rest": 2}, "shares_of_the_lowest_empty_state_percent": {"Np 5f": 78, "O 2p": 10, "Hf 5d": 7, "Np 6d": 1, "Ac 6d": 1, "the rest": 3}, "other_spins_edge_below_the_valence_band_top_eV": 1.33, "other_spins_edge_above_the_conduction_band_bottom_eV": 0.59, "top_and_bottom_have_opposite_spins": false}, "ground_state": {"method": "r²SCAN+U", "program": "dft", "energy_above_hull_meV_per_atom": 93, "magnetic_order": "ferromagnetic", "kind_of_order_is_decided_in_this_method": false}, "notes_on_the_results": {"notes": ["The remaining notes are on the crystal's structure and ground state.", "The magnetic order is undecided, since the lowest states are too close to rank with confidence.", "The electrons with a U may settle in several states, and this is the lowest that a search found in this cell."]}, "run_times": {"this_property": ["r²SCAN+U single point with density of states (18 atoms, 75 k-points, 864-point k-mesh for the density of states, spin-polarised): 2.3 min on 16 vCPUs (Intel Xeon)."]}}